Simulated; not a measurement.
{"formula": "RbAl(SO4)2", "space_group": "P-3m1", "property": "Bader charges", "method": {"name": "r²SCAN, with Bader's analysis of the density", "program": "our DFT code", "known_error": "In our tests on over 100 crystals, our DFT code's and VASP's mean charges of an element differed by 0.01 e in the median, and by about 0.3 e at most, in perchlorates, where our DFT code's match a calculation with all the electrons."}, "notes": ["Sites are numbered by element in the order of the structure's list, and are given only where an element's atoms differ by 0.05 e or more.", "A Bader charge is not an oxidation state: in a salt it's usually smaller, and in an alloy it also counts how the atoms share the space.", "Our own script averages the atoms' charges, and gives any maximum of the density on a bond between two like atoms of a non-metal or metalloid to those atoms.", "The remaining notes are on the crystal's structure and ground state.", "The gap in r²SCAN is typically 20 to 30% too narrow, by our tests."], "structure": {"cell": {"a": 4.993, "c": 7.994}, "sites": [["Rb", "1a", 0, 0, 0], ["Al", "1b", 0, 0, 0.5], ["S", "2d", "1/3", "2/3", 0.297], ["O", "2d", "1/3", "2/3", 0.1159], ["O", "6i", 0.1727, 0.8273, 0.359]], "relaxed_in": "r²SCAN", "starting_structure": "a calculated one from the Materials Cloud three-dimensional crystals database, as copied in the data set Massive Atomic Diversity"}, "values": {"mean_charges_e": {"Rb": 0.92, "Al": 2.65, "S": 4.18, "O": -1.49}, "charges_of_unlike_sites_e": {"O1": -1.43, "O2": -1.51}, "mean_basin_volumes_Å3": {"Rb": 26.0, "Al": 3.1, "S": 3.4, "O": 15.8}}, "ground_state": {"method": "r²SCAN", "program": "our DFT code", "energy_above_hull_meV_per_atom": 35, "magnetic_order": "none"}, "notes_on_the_results": {"notes": ["The basins leave out 6% of the cell, where the density is under 0.001 electrons per bohr³.", "The remaining notes are on the crystal's structure and ground state.", "The crystal lies 35 meV per atom above another structure of this formula, one from OQMD in space group P-3."]}, "run_times": {"this_property": ["Our DFT code, r²SCAN single point with Bader charges (12 atoms, 288 k-points): 12 s on 4 vCPUs (AMD EPYC)."]}}